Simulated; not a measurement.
{"material": "amorphous Al₀.₆Hf₀.₄O₁.₄₆N₀.₁₆ on GaN", "family": "amorphous insulators on GaN and silicon carbide", "design": {"channel": "GaN", "host": "Al", "guest": "Hf", "share": 0.4, "nitrogen": 0.1}, "what": "one periodic stack of amorphous Al₀.₆Hf₀.₄O₁.₄₆N₀.₁₆ and GaN(0001), with two interfaces", "formula": "Al27Ga120Hf18H18N127O75", "method": "Quenched from the melt with the learned potential PET-MAD, and partly relaxed in r²SCAN with the channel's inner planes held. The barriers use this stack's line-up, HSE06 edges for the channel, and dielectric-dependent PBE0 edges for the vibrating glass. The channel is two mirrored halves, whose backs are capped with hydrogen and face each other across a gap.", "check_against_measurements": {"summary": "Barriers for holes were compared with 18 photoemission values from three groups, mostly of simple oxides on GaN. A change of insulator within one group's values was 0.63 eV off, against 1.03 eV for predicting no change, but among the metal oxides alone it was hardly better than predicting no change. Barriers for electrons failed the same check (1.6 eV off, no better than no change), and oxynitrides, the interface's own dipole and the other properties are unchecked.", "properties": {"barrier for holes": {"bar": "missed, with an error in a change of 0.63 eV, where 0.5 was allowed and predicting no change gives 1.03", "least_change_taken_as_resolved": "0.65 eV"}}, "failed": {"barrier for electrons": "an error in a change of 1.63 eV, against a bar of 0.50 and 1.60 for predicting no change"}}, "known_limit": "Against 12 measured cases on GaN and SiC, ten of this method's conduction edges were within about 0.8 eV, as often high as low. MgO's was about 3 eV too low, and that of an oxide of Al and Ti 1.5 eV too high. So a change in the barrier for electrons between insulators was no better than predicting none.", "caveats": ["By our own rule, a cell is partly crystallised if its cations' strongest Bragg peak is over half a perfect crystal's. Glassy ones have 0.15 to 0.4 of it, and some lie between.", "The hybrid's gaps of these glasses can miss those of real films by about 2 eV either way. Silica's is 9.9 eV against a measured 8.9 (Afanas'ev and Stesmans, 2000), and MgO's barriers on GaN are 2.3 eV for holes and 0.1 for electrons, against a measured 1.2 and 2.8 (Supardan and colleagues, 2019)."], "against_photoemission": "This very pair wasn't compared. In the check's Al₂O₃ on GaN, the insulator's conduction edge over the channel's valence edge is 0.13 eV above the median of 3 series of measurements (whose values span 0.8 eV), and the barrier for holes is within 0.1 eV of the median of 2 series of measurements (whose values span 0.8 eV). In the check's Al₀.₆₄Ti₀.₃₆O₁.₆₈ on GaN, the insulator's conduction edge over the channel's valence edge is 1.55 eV above one group's measured value, and the barrier for holes is 0.66 eV above one group's measured value. Nitrogen moves the valence edge, and this design may miss by another amount.", "quench_ps": 13.8, "partly_crystallised": false, "strongest_bragg_peak_of_the_cations": 0.146, "barriers_ev": {"electrons": 2.288, "holes": 0.669}, "r2scan_gap_at_one_k_point_ev": 1.695, "largest_force_left_ev_angstrom": 0.143, "structure_from_learned_potential": {"lattice_angstrom": [[9.567, 5.524, 0.0], [-9.567, 5.524, 0.0], [0.0, 0.0, 45.657]], "sites_fractional": [["Ga", 0.0027, 0.5106, 0.6173], ["Ga", 0.1669, 0.8381, 0.6129], ["Ga", 0.0025, 0.0008, 0.6168], ["Ga", 0.164, 0.3344, 0.6146], ["Ga", 0.3372, 0.6656, 0.6148], ["Ga", 0.3393, 0.1667, 0.6129], ["Ga", 0.4972, 0.4933, 0.6138], ["Ga", 0.6689, 0.8319, 0.6116], ["Ga", 0.4986, 0.9998, 0.6121], ["Ga", 0.6706, 0.3387, 0.6144], ["Ga", 0.8332, 0.6664, 0.6147], ["Ga", 0.83, 0.1634, 0.613], ["N", 0.1711, 0.6695, 0.6015], ["N", 0.3338, 0.9984, 0.5984], ["N", 0.1688, 0.1681, 0.6022], ["N", 0.3312, 0.4973, 0.6001], ["N", 0.5011, 0.8327, 0.6], ["N", 0.5039, 0.333, 0.599], ["N", 0.6629, 0.6619, 0.6002], ["N", 0.8371, 0.0015, 0.5996], ["N", 0.6664, 0.1685, 0.6006], ["N", 0.8373, 0.503, 0.6004], ["N", 0.9996, 0.8351, 0.6001], ["N", 0.9968, 0.3372, 0.6024], ["Ga", 0.1672, 0.6666, 0.5582], ["Ga", 0.3331, 0.9996, 0.5565], ["Ga", 0.1664, 0.1663, 0.5584], ["Ga", 0.3332, 0.4996, 0.5576], ["Ga", 0.4998, 0.8328, 0.5572], ["Ga", 0.5008, 0.3335, 0.557], ["Ga", 0.6662, 0.6653, 0.5575], ["Ga", 0.8347, 0.0003, 0.5573], ["Ga", 0.6667, 0.1675, 0.5574], ["Ga", 0.8342, 0.5006, 0.5579], ["Ga", 0.9995, 0.8338, 0.5577], ["Ga", 0.9996, 0.3348, 0.5583], ["N", 0.0, 0.5, 0.5436], ["N", 0.1667, 0.8333, 0.5436], ["N", 0.0, 0.0, 0.5436], ["N", 0.1667, 0.3333, 0.5436], ["N", 0.3333, 0.6667, 0.5436], ["N", 0.3333, 0.1667, 0.5436], ["N", 0.5, 0.5, 0.5436], ["N", 0.6667, 0.8333, 0.5436], ["N", 0.5, 0.0, 0.5436], ["N", 0.6667, 0.3333, 0.5436], ["N", 0.8333, 0.6667, 0.5436], ["N", 0.8333, 0.1667, 0.5436], ["Ga", 0.0, 0.5, 0.5008], ["Ga", 0.1667, 0.8333, 0.5008], ["Ga", 0.0, 0.0, 0.5008], ["Ga", 0.1667, 0.3333, 0.5008], ["Ga", 0.3333, 0.6667, 0.5008], ["Ga", 0.3333, 0.1667, 0.5008], ["Ga", 0.5, 0.5, 0.5008], ["Ga", 0.6667, 0.8333, 0.5008], ["Ga", 0.5, 0.0, 0.5008], ["Ga", 0.6667, 0.3333, 0.5008], ["Ga", 0.8333, 0.6667, 0.5008], ["Ga", 0.8333, 0.1667, 0.5008], ["N", 0.1667, 0.6667, 0.4867], ["N", 0.3333, 1.0, 0.4867], ["N", 0.1667, 0.1667, 0.4867], ["N", 0.3333, 0.5, 0.4867], ["N", 0.5, 0.8333, 0.4867], ["N", 0.5, 0.3333, 0.4867], ["N", 0.6667, 0.6667, 0.4867], ["N", 0.8333, 1.0, 0.4867], ["N", 0.6667, 0.1667, 0.4867], ["N", 0.8333, 0.5, 0.4867], ["N", 0.0, 0.8333, 0.4867], ["N", 1.0, 0.3333, 0.4867], ["Ga", 0.1667, 0.6667, 0.4439], ["Ga", 0.3333, 1.0, 0.4439], ["Ga", 0.1667, 0.1667, 0.4439], ["Ga", 0.3333, 0.5, 0.4439], ["Ga", 0.5, 0.8333, 0.4439], ["Ga", 0.5, 0.3333, 0.4439], ["Ga", 0.6667, 0.6667, 0.4439], ["Ga", 0.8333, 1.0, 0.4439], ["Ga", 0.6667, 0.1667, 0.4439], ["Ga", 0.8333, 0.5, 0.4439], ["Ga", 0.0, 0.8333, 0.4439], ["Ga", 1.0, 0.3333, 0.4439], ["N", 0.0, 0.5, 0.4299], ["N", 0.1667, 0.8333, 0.4299], ["N", 0.0, 0.0, 0.4299], ["N", 0.1667, 0.3333, 0.4299], ["N", 0.3333, 0.6667, 0.4299], ["N", 0.3333, 0.1667, 0.4299], ["N", 0.5, 0.5, 0.4299], ["N", 0.6667, 0.8333, 0.4299], ["N", 0.5, 0.0, 0.4299], ["N", 0.6667, 0.3333, 0.4299], ["N", 0.8333, 0.6667, 0.4299], ["N", 0.8333, 0.1667, 0.4299], ["Ga", 0.0, 0.5, 0.387], ["Ga", 0.1667, 0.8333, 0.387], ["Ga", 0.0, 0.0, 0.387], ["Ga", 0.1667, 0.3333, 0.387], ["Ga", 0.3333, 0.6667, 0.387], ["Ga", 0.3333, 0.1667, 0.387], ["Ga", 0.5, 0.5, 0.387], ["Ga", 0.6667, 0.8333, 0.387], ["Ga", 0.5, 0.0, 0.387], ["Ga", 0.6667, 0.3333, 0.387], ["Ga", 0.8333, 0.6667, 0.387], ["Ga", 0.8333, 0.1667, 0.387], ["N", 0.1667, 0.6667, 0.373], ["N", 0.3333, 1.0, 0.373], ["N", 0.1667, 0.1667, 0.373], ["N", 0.3333, 0.5, 0.373], ["N", 0.5, 0.8333, 0.373], ["N", 0.5, 0.3333, 0.373], ["N", 0.6667, 0.6667, 0.373], ["N", 0.8333, 1.0, 0.373], ["N", 0.6667, 0.1667, 0.373], ["N", 0.8333, 0.5, 0.373], ["N", 0.0, 0.8333, 0.373], ["N", 1.0, 0.3333, 0.373], ["H", 0.3333, 1.0, 0.3506], ["H", 0.1667, 0.1667, 0.3506], ["H", 0.3333, 0.5, 0.3506], ["H", 0.5, 0.8333, 0.3506], ["H", 0.6667, 0.6667, 0.3506], ["H", 0.6667, 0.1667, 0.3506], ["H", 0.8333, 0.5, 0.3506], ["H", 0.0, 0.8333, 0.3506], ["H", 1.0, 0.3333, 0.3506], ["Ga", 0.0026, 0.4998, 0.9986], ["Ga", 0.1735, 0.8314, 0.9994], ["Ga", 0.0001, 0.0008, 0.003], ["Ga", 0.1711, 0.3288, 0.9991], ["Ga", 0.3327, 0.6593, 0.001], ["Ga", 0.3341, 0.1625, 0.999], ["Ga", 0.504, 0.4995, 0.0028], ["Ga", 0.6694, 0.8347, 0.0009], ["Ga", 0.5002, 0.997, 0.0013], ["Ga", 0.6719, 0.3333, 0.0007], ["Ga", 0.8338, 0.6633, 0.9995], ["Ga", 0.8377, 0.17, 0.0007], ["N", 0.1676, 0.6631, 0.014], ["N", 0.3361, 0.9998, 0.0144], ["N", 0.1713, 0.1653, 0.0145], ["N", 0.3342, 0.4946, 0.0149], ["N", 0.4989, 0.8291, 0.0137], ["N", 0.5015, 0.3285, 0.0135], ["N", 0.6684, 0.6689, 0.0151], ["N", 0.8327, 0.0021, 0.0155], ["N", 0.6677, 0.1652, 0.0143], ["N", 0.8372, 0.4997, 0.0146], ["N", 0.0043, 0.8318, 0.0129], ["N", 0.0063, 0.3333, 0.013], ["Ga", 0.1662, 0.6659, 0.0567], ["Ga", 0.3335, 0.0002, 0.0569], ["Ga", 0.168, 0.1672, 0.0571], ["Ga", 0.3329, 0.499, 0.0573], ["Ga", 0.4999, 0.8325, 0.0569], ["Ga", 0.5001, 0.3318, 0.0568], ["Ga", 0.6675, 0.6676, 0.0574], ["Ga", 0.8328, 0.0005, 0.0577], ["Ga", 0.6669, 0.1667, 0.0571], ["Ga", 0.8343, 0.5004, 0.0569], ["Ga", 0.0007, 0.8324, 0.0564], ["Ga", 0.0013, 0.3337, 0.0564], ["N", 0.0, 0.5, 0.0709], ["N", 0.1667, 0.8333, 0.0709], ["N", 0.0, 0.0, 0.0709], ["N", 0.1667, 0.3333, 0.0709], ["N", 0.3333, 0.6667, 0.0709], ["N", 0.3333, 0.1667, 0.0709], ["N", 0.5, 0.5, 0.0709], ["N", 0.6667, 0.8333, 0.0709], ["N", 0.5, 0.0, 0.0709], ["N", 0.6667, 0.3333, 0.0709], ["N", 0.8333, 0.6667, 0.0709], ["N", 0.8333, 0.1667, 0.0709], ["Ga", 0.0, 0.5, 0.1138], ["Ga", 0.1667, 0.8333, 0.1138], ["Ga", 0.0, 0.0, 0.1138], ["Ga", 0.1667, 0.3333, 0.1138], ["Ga", 0.3333, 0.6667, 0.1138], ["Ga", 0.3333, 0.1667, 0.1138], ["Ga", 0.5, 0.5, 0.1138], ["Ga", 0.6667, 0.8333, 0.1138], ["Ga", 0.5, 0.0, 0.1138], ["Ga", 0.6667, 0.3333, 0.1138], ["Ga", 0.8333, 0.6667, 0.1138], ["Ga", 0.8333, 0.1667, 0.1138], ["N", 0.1667, 0.6667, 0.1278], ["N", 0.3333, 1.0, 0.1278], ["N", 0.1667, 0.1667, 0.1278], ["N", 0.3333, 0.5, 0.1278], ["N", 0.5, 0.8333, 0.1278], ["N", 0.5, 0.3333, 0.1278], ["N", 0.6667, 0.6667, 0.1278], ["N", 0.8333, 1.0, 0.1278], ["N", 0.6667, 0.1667, 0.1278], ["N", 0.8333, 0.5, 0.1278], ["N", 0.0, 0.8333, 0.1278], ["N", 1.0, 0.3333, 0.1278], ["Ga", 0.1667, 0.6667, 0.1707], ["Ga", 0.3333, 1.0, 0.1707], ["Ga", 0.1667, 0.1667, 0.1707], ["Ga", 0.3333, 0.5, 0.1707], ["Ga", 0.5, 0.8333, 0.1707], ["Ga", 0.5, 0.3333, 0.1707], ["Ga", 0.6667, 0.6667, 0.1707], ["Ga", 0.8333, 1.0, 0.1707], ["Ga", 0.6667, 0.1667, 0.1707], ["Ga", 0.8333, 0.5, 0.1707], ["Ga", 0.0, 0.8333, 0.1707], ["Ga", 1.0, 0.3333, 0.1707], ["N", 0.0, 0.5, 0.1847], ["N", 0.1667, 0.8333, 0.1847], ["N", 0.0, 0.0, 0.1847], ["N", 0.1667, 0.3333, 0.1847], ["N", 0.3333, 0.6667, 0.1847], ["N", 0.3333, 0.1667, 0.1847], ["N", 0.5, 0.5, 0.1847], ["N", 0.6667, 0.8333, 0.1847], ["N", 0.5, 0.0, 0.1847], ["N", 0.6667, 0.3333, 0.1847], ["N", 0.8333, 0.6667, 0.1847], ["N", 0.8333, 0.1667, 0.1847], ["Ga", 0.0, 0.5, 0.2275], ["Ga", 0.1667, 0.8333, 0.2275], ["Ga", 0.0, 0.0, 0.2275], ["Ga", 0.1667, 0.3333, 0.2275], ["Ga", 0.3333, 0.6667, 0.2275], ["Ga", 0.3333, 0.1667, 0.2275], ["Ga", 0.5, 0.5, 0.2275], ["Ga", 0.6667, 0.8333, 0.2275], ["Ga", 0.5, 0.0, 0.2275], ["Ga", 0.6667, 0.3333, 0.2275], ["Ga", 0.8333, 0.6667, 0.2275], ["Ga", 0.8333, 0.1667, 0.2275], ["N", 0.1667, 0.6667, 0.2416], ["N", 0.3333, 1.0, 0.2416], ["N", 0.1667, 0.1667, 0.2416], ["N", 0.3333, 0.5, 0.2416], ["N", 0.5, 0.8333, 0.2416], ["N", 0.5, 0.3333, 0.2416], ["N", 0.6667, 0.6667, 0.2416], ["N", 0.8333, 1.0, 0.2416], ["N", 0.6667, 0.1667, 0.2416], ["N", 0.8333, 0.5, 0.2416], ["N", 0.0, 0.8333, 0.2416], ["N", 1.0, 0.3333, 0.2416], ["H", 0.3333, 1.0, 0.2639], ["H", 0.1667, 0.1667, 0.2639], ["H", 0.3333, 0.5, 0.2639], ["H", 0.5, 0.8333, 0.2639], ["H", 0.6667, 0.6667, 0.2639], ["H", 0.6667, 0.1667, 0.2639], ["H", 0.8333, 0.5, 0.2639], ["H", 0.0, 0.8333, 0.2639], ["H", 1.0, 0.3333, 0.2639], ["O", 0.4339, 0.7734, 0.9091], ["N", 0.6427, 0.2988, 0.7736], ["O", 0.0733, 0.9661, 0.7269], ["O", 0.6866, 0.8509, 0.6525], ["Al", 0.1276, 0.1407, 0.7116], ["O", 0.1192, 0.5851, 0.902], ["O", 0.8516, 0.7535, 0.8243], ["O", 0.7953, 0.7961, 0.7045], ["Al", 0.1804, 0.4398, 0.8432], ["O", 0.5872, 0.6779, 0.8086], ["O", 0.5976, 0.7303, 0.8635], ["O", 0.4417, 0.4919, 0.7552], ["O", 0.9811, 0.0249, 0.9639], ["O", 0.2924, 0.3007, 0.698], ["Al", 0.8438, 0.3553, 0.9425], ["Hf", 0.7683, 0.794, 0.7855], ["Hf", 0.9511, 0.3166, 0.7381], ["Al", 0.3266, 0.4646, 0.6711], ["Al", 0.3502, 0.9816, 0.6718], ["Al", 0.6533, 0.4911, 0.946], ["Hf", 0.6085, 0.6317, 0.7239], ["O", 0.3717, 0.504, 0.9086], ["Al", 0.6558, 0.9836, 0.6666], ["O", 0.9816, 0.991, 0.6569], ["Hf", 0.4979, 0.3002, 0.6799], ["O", 0.5757, 0.8926, 0.6997], ["O", 0.2376, 0.8367, 0.9616], ["O", 0.4799, 0.9967, 0.8105], ["Hf", 0.1385, 0.1293, 0.9345], ["O", 0.7043, 0.9535, 0.8052], ["Hf", 0.1758, 0.0649, 0.7678], ["O", 0.9105, 0.1553, 0.8588], ["O", 0.5139, 0.0015, 0.9595], ["Al", 0.2926, 0.4119, 0.7305], ["N", 0.8294, 0.3394, 0.9004], ["Hf", 0.5351, 0.8209, 0.8286], ["O", 0.3347, 0.5987, 0.8523], ["O", 0.1845, 0.2254, 0.7472], ["O", 0.2913, 0.8929, 0.9097], ["Al", 0.7951, 0.4917, 0.7654], ["O", 0.3211, 0.612, 0.961], ["O", 0.4968, 0.9407, 0.8607], ["Al", 0.111, 0.7182, 0.6769], ["O", 0.8465, 0.5051, 0.8033], ["O", 0.7817, 0.7623, 0.9017], ["Al", 0.6783, 0.0213, 0.9471], ["O", 0.9045, 0.2935, 0.7852], ["O", 0.2097, 0.3187, 0.9585], ["N", 0.5063, 0.9791, 0.7555], ["O", 0.4487, 0.4324, 0.6524], ["O", 0.2069, 0.1067, 0.8952], ["O", 0.0164, 0.9563, 0.8596], ["Hf", 0.0686, 0.8906, 0.8207], ["Hf", 0.6137, 0.3526, 0.8162], ["O", 0.6916, 0.4718, 0.8549], ["Al", 0.9705, 0.5152, 0.8803], ["O", 0.5027, 0.9825, 0.6536], ["O", 0.312, 0.1232, 0.9577], ["O", 0.6449, 0.2778, 0.7057], ["Al", 0.3191, 0.2468, 0.8359], ["Al", 0.3531, 0.4799, 0.9451], ["O", 0.7269, 0.2521, 0.8278], ["O", 0.8122, 0.1879, 0.9595], ["O", 0.1986, 0.1028, 0.8135], ["N", 0.4636, 0.2084, 0.8487], ["Al", 0.0506, 0.1321, 0.8705], ["Hf", 0.6137, 0.2983, 0.886], ["O", 0.9913, 0.173, 0.7058], ["O", 0.679, 0.3664, 0.6546], ["Al", 0.8317, 0.8327, 0.6669], ["O", 0.0476, 0.9035, 0.9278], ["Al", 0.6297, 0.9419, 0.7369], ["O", 0.8267, 0.6825, 0.6538], ["Al", 0.364, 0.8812, 0.7828], ["Al", 0.5046, 0.9535, 0.8981], ["O", 0.6405, 0.4956, 0.7022], ["Al", 0.8522, 0.1746, 0.8925], ["Hf", 0.2455, 0.6998, 0.9314], ["O", 0.6952, 0.3606, 0.9597], ["O", 0.813, 0.139, 0.6549], ["Hf", 0.1202, 0.8904, 0.8884], ["O", 0.1443, 0.3492, 0.6561], ["O", 0.8806, 0.4574, 0.737], ["O", 0.1995, 0.2887, 0.8551], ["O", 0.3545, 0.6375, 0.6545], ["O", 0.7717, 0.1115, 0.746], ["O", 0.6933, 0.8788, 0.9603], ["O", 0.1836, 0.8669, 0.6534], ["Al", 0.3712, 0.0158, 0.9408], ["O", 0.4408, 0.3913, 0.814], ["O", 0.9759, 0.9349, 0.7852], ["Hf", 0.6954, 0.1268, 0.7889], ["O", 0.6494, 0.8052, 0.7513], ["O", 0.0204, 0.4555, 0.8469], ["O", 0.3827, 0.1438, 0.6506], ["O", 0.691, 0.0307, 0.9087], ["O", 0.9973, 0.1526, 0.909], ["O", 0.1513, 0.4374, 0.738], ["Hf", 0.8235, 0.4675, 0.6905], ["Al", 0.4376, 0.6424, 0.8845], ["N", 0.7916, 0.66, 0.7555], ["N", 0.7971, 0.6563, 0.9597], ["Hf", 0.5206, 0.1585, 0.7394], ["O", 0.9798, 0.6854, 0.7033], ["O", 0.998, 0.4901, 0.9585], ["O", 0.9199, 0.3515, 0.6936], ["O", 0.2276, 0.908, 0.8488], ["O", 0.1969, 0.8753, 0.787], ["O", 0.2004, 0.4288, 0.8058], ["O", 0.9568, 0.676, 0.8758], ["Al", 0.4032, 0.7302, 0.6894], ["O", 0.3863, 0.7349, 0.7961], ["Hf", 0.3926, 0.5348, 0.794], ["Al", 0.9013, 0.3878, 0.8163], ["Al", 0.4105, 0.0232, 0.843], ["O", 0.5013, 0.4856, 0.9619], ["O", 0.286, 0.795, 0.6921], ["Hf", 0.7618, 0.6761, 0.8631], ["Hf", 0.8451, 0.8332, 0.9401], ["Al", 0.9271, 0.7837, 0.7252], ["O", 0.5066, 0.116, 0.9102], ["Al", 0.9746, 0.2505, 0.674], ["N", 0.409, 0.5783, 0.705], ["O", 0.6066, 0.4332, 0.9104], ["O", 0.0048, 0.5598, 0.6571], ["O", 0.3888, 0.0974, 0.7023], ["O", 0.3702, 0.1422, 0.7632]]}, "structure_after_r2scan": {"lattice_angstrom": [[9.567, 5.524, 0.0], [-9.567, 5.524, 0.0], [0.0, 0.0, 45.657]], "sites_fractional": [["Ga", 0.9995, 0.5117, 0.6175], ["Ga", 0.164, 0.8382, 0.6128], ["Ga", 0.9982, 0.9993, 0.6167], ["Ga", 0.1603, 0.3345, 0.6149], ["Ga", 0.3337, 0.6658, 0.6148], ["Ga", 0.3358, 0.1672, 0.6129], ["Ga", 0.4932, 0.4935, 0.614], ["Ga", 0.6652, 0.8317, 0.6117], ["Ga", 0.4951, 0.0001, 0.6121], ["Ga", 0.6665, 0.3386, 0.6148], ["Ga", 0.8293, 0.6657, 0.6147], ["Ga", 0.827, 0.1631, 0.613], ["N", 0.168, 0.6699, 0.6014], ["N", 0.331, 0.999, 0.5984], ["N", 0.1651, 0.1681, 0.6022], ["N", 0.3275, 0.4973, 0.6001], ["N", 0.498, 0.8331, 0.5999], ["N", 0.5006, 0.3335, 0.5991], ["N", 0.6592, 0.6619, 0.6001], ["N", 0.8335, 0.0011, 0.5994], ["N", 0.6633, 0.1687, 0.6007], ["N", 0.8337, 0.5024, 0.6005], ["N", 0.9964, 0.8341, 0.6], ["N", 0.9934, 0.3372, 0.6023], ["Ga", 0.1667, 0.6667, 0.5583], ["Ga", 0.3329, 0.9996, 0.5566], ["Ga", 0.166, 0.1665, 0.5585], ["Ga", 0.3328, 0.4996, 0.5577], ["Ga", 0.4994, 0.8327, 0.5573], ["Ga", 0.5007, 0.3337, 0.5572], ["Ga", 0.6657, 0.6653, 0.5576], ["Ga", 0.8344, 0.0003, 0.5573], ["Ga", 0.6663, 0.1677, 0.5577], ["Ga", 0.8339, 0.5005, 0.5581], ["Ga", 0.9992, 0.8337, 0.5578], ["Ga", 0.9993, 0.3349, 0.5585], ["N", 0.0, 0.5, 0.5436], ["N", 0.1667, 0.8333, 0.5436], ["N", 0.0, 0.0, 0.5436], ["N", 0.1667, 0.3333, 0.5436], ["N", 0.3333, 0.6667, 0.5436], ["N", 0.3333, 0.1667, 0.5436], ["N", 0.5, 0.5, 0.5436], ["N", 0.6667, 0.8333, 0.5436], ["N", 0.5, 0.0, 0.5436], ["N", 0.6667, 0.3333, 0.5436], ["N", 0.8333, 0.6667, 0.5436], ["N", 0.8333, 0.1667, 0.5436], ["Ga", 0.0, 0.5, 0.5008], ["Ga", 0.1667, 0.8333, 0.5008], ["Ga", 0.0, 0.0, 0.5008], ["Ga", 0.1667, 0.3333, 0.5008], ["Ga", 0.3333, 0.6667, 0.5008], ["Ga", 0.3333, 0.1667, 0.5008], ["Ga", 0.5, 0.5, 0.5008], ["Ga", 0.6667, 0.8333, 0.5008], ["Ga", 0.5, 0.0, 0.5008], ["Ga", 0.6667, 0.3333, 0.5008], ["Ga", 0.8333, 0.6667, 0.5008], ["Ga", 0.8333, 0.1667, 0.5008], ["N", 0.1667, 0.6667, 0.4867], ["N", 0.3333, 1.0, 0.4867], ["N", 0.1667, 0.1667, 0.4867], ["N", 0.3333, 0.5, 0.4867], ["N", 0.5, 0.8333, 0.4867], ["N", 0.5, 0.3333, 0.4867], ["N", 0.6667, 0.6667, 0.4867], ["N", 0.8333, 1.0, 0.4867], ["N", 0.6667, 0.1667, 0.4867], ["N", 0.8333, 0.5, 0.4867], ["N", 0.0, 0.8333, 0.4867], ["N", 1.0, 0.3333, 0.4867], ["Ga", 0.1667, 0.6667, 0.4439], ["Ga", 0.3333, 1.0, 0.4439], ["Ga", 0.1667, 0.1667, 0.4439], ["Ga", 0.3333, 0.5, 0.4439], ["Ga", 0.5, 0.8333, 0.4439], ["Ga", 0.5, 0.3333, 0.4439], ["Ga", 0.6667, 0.6667, 0.4439], ["Ga", 0.8333, 1.0, 0.4439], ["Ga", 0.6667, 0.1667, 0.4439], ["Ga", 0.8333, 0.5, 0.4439], ["Ga", 0.0, 0.8333, 0.4439], ["Ga", 1.0, 0.3333, 0.4439], ["N", 0.0, 0.5, 0.4299], ["N", 0.1667, 0.8333, 0.4299], ["N", 0.0, 0.0, 0.4299], ["N", 0.1667, 0.3333, 0.4299], ["N", 0.3333, 0.6667, 0.4299], ["N", 0.3333, 0.1667, 0.4299], ["N", 0.5, 0.5, 0.4299], ["N", 0.6667, 0.8333, 0.4299], ["N", 0.5, 0.0, 0.4299], ["N", 0.6667, 0.3333, 0.4299], ["N", 0.8333, 0.6667, 0.4299], ["N", 0.8333, 0.1667, 0.4299], ["Ga", 0.0, 0.5, 0.387], ["Ga", 0.1667, 0.8333, 0.387], ["Ga", 0.0, 0.0, 0.387], ["Ga", 0.1667, 0.3333, 0.387], ["Ga", 0.3333, 0.6667, 0.387], ["Ga", 0.3333, 0.1667, 0.387], ["Ga", 0.5, 0.5, 0.387], ["Ga", 0.6667, 0.8333, 0.387], ["Ga", 0.5, 0.0, 0.387], ["Ga", 0.6667, 0.3333, 0.387], ["Ga", 0.8333, 0.6667, 0.387], ["Ga", 0.8333, 0.1667, 0.387], ["N", 0.1667, 0.6667, 0.373], ["N", 0.3333, 1.0, 0.373], ["N", 0.1667, 0.1667, 0.373], ["N", 0.3333, 0.5, 0.373], ["N", 0.5, 0.8333, 0.373], ["N", 0.5, 0.3333, 0.373], ["N", 0.6667, 0.6667, 0.373], ["N", 0.8333, 1.0, 0.373], ["N", 0.6667, 0.1667, 0.373], ["N", 0.8333, 0.5, 0.373], ["N", 0.0, 0.8333, 0.373], ["N", 1.0, 0.3333, 0.373], ["H", 0.3333, 1.0, 0.3506], ["H", 0.1667, 0.1667, 0.3506], ["H", 0.3333, 0.5, 0.3506], ["H", 0.5, 0.8333, 0.3506], ["H", 0.6667, 0.6667, 0.3506], ["H", 0.6667, 0.1667, 0.3506], ["H", 0.8333, 0.5, 0.3506], ["H", 0.0, 0.8333, 0.3506], ["H", 1.0, 0.3333, 0.3506], ["Ga", 0.0032, 0.5016, 0.9986], ["Ga", 0.1742, 0.8333, 0.9994], ["Ga", 0.0007, 0.003, 0.0029], ["Ga", 0.1722, 0.331, 0.9992], ["Ga", 0.3332, 0.6612, 0.0009], ["Ga", 0.3344, 0.1641, 0.9989], ["Ga", 0.5047, 0.5015, 0.0027], ["Ga", 0.6695, 0.8365, 0.0008], ["Ga", 0.5005, 0.9989, 0.0012], ["Ga", 0.6724, 0.3349, 0.0006], ["Ga", 0.8349, 0.6652, 0.9992], ["Ga", 0.8388, 0.1715, 0.0004], ["N", 0.1684, 0.6646, 0.0141], ["N", 0.337, 0.0017, 0.0145], ["N", 0.1721, 0.1673, 0.0145], ["N", 0.3351, 0.4967, 0.0149], ["N", 0.4992, 0.8309, 0.0137], ["N", 0.5021, 0.3304, 0.0136], ["N", 0.6693, 0.6708, 0.0151], ["N", 0.8331, 0.0036, 0.0156], ["N", 0.6687, 0.1668, 0.0143], ["N", 0.8377, 0.5011, 0.0146], ["N", 0.0052, 0.834, 0.013], ["N", 0.007, 0.3349, 0.013], ["Ga", 0.1662, 0.666, 0.0566], ["Ga", 0.3336, 0.0004, 0.0569], ["Ga", 0.1682, 0.1675, 0.057], ["Ga", 0.333, 0.4992, 0.0573], ["Ga", 0.4999, 0.8328, 0.0568], ["Ga", 0.5, 0.332, 0.0567], ["Ga", 0.6675, 0.6678, 0.0572], ["Ga", 0.8328, 0.0007, 0.0576], ["Ga", 0.667, 0.1669, 0.057], ["Ga", 0.8343, 0.5006, 0.0568], ["Ga", 0.0007, 0.8326, 0.0563], ["Ga", 0.0013, 0.3339, 0.0563], ["N", 0.0, 0.5, 0.0709], ["N", 0.1667, 0.8333, 0.0709], ["N", 0.0, 0.0, 0.0709], ["N", 0.1667, 0.3333, 0.0709], ["N", 0.3333, 0.6667, 0.0709], ["N", 0.3333, 0.1667, 0.0709], ["N", 0.5, 0.5, 0.0709], ["N", 0.6667, 0.8333, 0.0709], ["N", 0.5, 0.0, 0.0709], ["N", 0.6667, 0.3333, 0.0709], ["N", 0.8333, 0.6667, 0.0709], ["N", 0.8333, 0.1667, 0.0709], ["Ga", 0.0, 0.5, 0.1138], ["Ga", 0.1667, 0.8333, 0.1138], ["Ga", 0.0, 0.0, 0.1138], ["Ga", 0.1667, 0.3333, 0.1138], ["Ga", 0.3333, 0.6667, 0.1138], ["Ga", 0.3333, 0.1667, 0.1138], ["Ga", 0.5, 0.5, 0.1138], ["Ga", 0.6667, 0.8333, 0.1138], ["Ga", 0.5, 0.0, 0.1138], ["Ga", 0.6667, 0.3333, 0.1138], ["Ga", 0.8333, 0.6667, 0.1138], ["Ga", 0.8333, 0.1667, 0.1138], ["N", 0.1667, 0.6667, 0.1278], ["N", 0.3333, 1.0, 0.1278], ["N", 0.1667, 0.1667, 0.1278], ["N", 0.3333, 0.5, 0.1278], ["N", 0.5, 0.8333, 0.1278], ["N", 0.5, 0.3333, 0.1278], ["N", 0.6667, 0.6667, 0.1278], ["N", 0.8333, 1.0, 0.1278], ["N", 0.6667, 0.1667, 0.1278], ["N", 0.8333, 0.5, 0.1278], ["N", 0.0, 0.8333, 0.1278], ["N", 1.0, 0.3333, 0.1278], ["Ga", 0.1667, 0.6667, 0.1707], ["Ga", 0.3333, 1.0, 0.1707], ["Ga", 0.1667, 0.1667, 0.1707], ["Ga", 0.3333, 0.5, 0.1707], ["Ga", 0.5, 0.8333, 0.1707], ["Ga", 0.5, 0.3333, 0.1707], ["Ga", 0.6667, 0.6667, 0.1707], ["Ga", 0.8333, 1.0, 0.1707], ["Ga", 0.6667, 0.1667, 0.1707], ["Ga", 0.8333, 0.5, 0.1707], ["Ga", 0.0, 0.8333, 0.1707], ["Ga", 1.0, 0.3333, 0.1707], ["N", 0.0, 0.5, 0.1847], ["N", 0.1667, 0.8333, 0.1847], ["N", 0.0, 0.0, 0.1847], ["N", 0.1667, 0.3333, 0.1847], ["N", 0.3333, 0.6667, 0.1847], ["N", 0.3333, 0.1667, 0.1847], ["N", 0.5, 0.5, 0.1847], ["N", 0.6667, 0.8333, 0.1847], ["N", 0.5, 0.0, 0.1847], ["N", 0.6667, 0.3333, 0.1847], ["N", 0.8333, 0.6667, 0.1847], ["N", 0.8333, 0.1667, 0.1847], ["Ga", 0.0, 0.5, 0.2275], ["Ga", 0.1667, 0.8333, 0.2275], ["Ga", 0.0, 0.0, 0.2275], ["Ga", 0.1667, 0.3333, 0.2275], ["Ga", 0.3333, 0.6667, 0.2275], ["Ga", 0.3333, 0.1667, 0.2275], ["Ga", 0.5, 0.5, 0.2275], ["Ga", 0.6667, 0.8333, 0.2275], ["Ga", 0.5, 0.0, 0.2275], ["Ga", 0.6667, 0.3333, 0.2275], ["Ga", 0.8333, 0.6667, 0.2275], ["Ga", 0.8333, 0.1667, 0.2275], ["N", 0.1667, 0.6667, 0.2416], ["N", 0.3333, 1.0, 0.2416], ["N", 0.1667, 0.1667, 0.2416], ["N", 0.3333, 0.5, 0.2416], ["N", 0.5, 0.8333, 0.2416], ["N", 0.5, 0.3333, 0.2416], ["N", 0.6667, 0.6667, 0.2416], ["N", 0.8333, 1.0, 0.2416], ["N", 0.6667, 0.1667, 0.2416], ["N", 0.8333, 0.5, 0.2416], ["N", 0.0, 0.8333, 0.2416], ["N", 1.0, 0.3333, 0.2416], ["H", 0.3333, 1.0, 0.2639], ["H", 0.1667, 0.1667, 0.2639], ["H", 0.3333, 0.5, 0.2639], ["H", 0.5, 0.8333, 0.2639], ["H", 0.6667, 0.6667, 0.2639], ["H", 0.6667, 0.1667, 0.2639], ["H", 0.8333, 0.5, 0.2639], ["H", 0.0, 0.8333, 0.2639], ["H", 1.0, 0.3333, 0.2639], ["O", 0.4328, 0.7774, 0.9087], ["N", 0.6347, 0.3019, 0.7741], ["O", 0.0645, 0.9739, 0.7279], ["O", 0.6791, 0.8509, 0.6525], ["Al", 0.1209, 0.148, 0.7124], ["O", 0.1192, 0.5912, 0.902], ["O", 0.8481, 0.7569, 0.8242], ["O", 0.7882, 0.7995, 0.7046], ["Al", 0.1753, 0.442, 0.8436], ["O", 0.5824, 0.6826, 0.8087], ["O", 0.5956, 0.7346, 0.8636], ["O", 0.4327, 0.4974, 0.7557], ["O", 0.9814, 0.0303, 0.9642], ["O", 0.2844, 0.3053, 0.6986], ["Al", 0.8443, 0.3597, 0.9426], ["Hf", 0.7631, 0.7999, 0.7861], ["Hf", 0.9427, 0.3225, 0.7382], ["Al", 0.3193, 0.4671, 0.6715], ["Al", 0.345, 0.9843, 0.6718], ["Al", 0.6545, 0.4955, 0.9462], ["Hf", 0.6005, 0.6356, 0.7246], ["O", 0.3709, 0.5085, 0.9085], ["Al", 0.6501, 0.9844, 0.6668], ["O", 0.9728, 0.9867, 0.6563], ["Hf", 0.49, 0.3029, 0.6804], ["O", 0.5691, 0.8954, 0.6999], ["O", 0.238, 0.8403, 0.9617], ["O", 0.4742, 0.0037, 0.8105], ["Hf", 0.1381, 0.1342, 0.9345], ["O", 0.6975, 0.9577, 0.805], ["Hf", 0.1661, 0.0773, 0.7688], ["O", 0.9074, 0.1565, 0.8594], ["O", 0.5146, 0.0063, 0.9595], ["Al", 0.2847, 0.4209, 0.7308], ["N", 0.8292, 0.3445, 0.9005], ["Hf", 0.5306, 0.8254, 0.8287], ["O", 0.332, 0.6004, 0.8521], ["O", 0.1738, 0.2356, 0.7479], ["O", 0.291, 0.8975, 0.9099], ["Al", 0.7877, 0.495, 0.7658], ["O", 0.3228, 0.617, 0.9609], ["O", 0.4948, 0.9465, 0.8607], ["Al", 0.1048, 0.7222, 0.6772], ["O", 0.8399, 0.5082, 0.8036], ["O", 0.7815, 0.7691, 0.9022], ["Al", 0.6786, 0.026, 0.947], ["O", 0.8979, 0.2987, 0.7852], ["O", 0.2118, 0.3244, 0.9587], ["N", 0.4978, 0.9819, 0.756], ["O", 0.439, 0.4331, 0.6522], ["O", 0.2031, 0.1115, 0.8951], ["O", 0.009, 0.9559, 0.8606], ["Hf", 0.0653, 0.8951, 0.8207], ["Hf", 0.61, 0.3593, 0.8168], ["O", 0.6895, 0.4788, 0.8556], ["Al", 0.9697, 0.5206, 0.8806], ["O", 0.4972, 0.9834, 0.6534], ["O", 0.3123, 0.1272, 0.9578], ["O", 0.6366, 0.2856, 0.7065], ["Al", 0.3159, 0.2518, 0.837], ["Al", 0.3547, 0.4852, 0.9451], ["O", 0.722, 0.2565, 0.8283], ["O", 0.8124, 0.1923, 0.9595], ["O", 0.1949, 0.1096, 0.8144], ["N", 0.4605, 0.2136, 0.8495], ["Al", 0.0477, 0.134, 0.8713], ["Hf", 0.6133, 0.3041, 0.8862], ["O", 0.9839, 0.1781, 0.7058], ["O", 0.6713, 0.3686, 0.6547], ["Al", 0.8231, 0.8306, 0.667], ["O", 0.0483, 0.9099, 0.9282], ["Al", 0.6221, 0.9464, 0.7372], ["O", 0.816, 0.6801, 0.6536], ["Al", 0.3565, 0.8844, 0.7835], ["Al", 0.5024, 0.9578, 0.8982], ["O", 0.6319, 0.5029, 0.7013], ["Al", 0.8512, 0.1793, 0.8929], ["Hf", 0.2456, 0.7041, 0.9314], ["O", 0.6958, 0.3647, 0.9598], ["O", 0.8075, 0.1396, 0.6548], ["Hf", 0.1172, 0.8934, 0.8885], ["O", 0.1365, 0.3517, 0.6561], ["O", 0.8737, 0.4641, 0.7371], ["O", 0.195, 0.2924, 0.8558], ["O", 0.3464, 0.6393, 0.6545], ["O", 0.7617, 0.1177, 0.7458], ["O", 0.6932, 0.8834, 0.9605], ["O", 0.1791, 0.8693, 0.653], ["Al", 0.3711, 0.0198, 0.9408], ["O", 0.4361, 0.3953, 0.8147], ["O", 0.9697, 0.9419, 0.7861], ["Hf", 0.6887, 0.1313, 0.7892], ["O", 0.6459, 0.812, 0.7513], ["O", 0.0167, 0.4601, 0.847], ["O", 0.3774, 0.1461, 0.6506], ["O", 0.6892, 0.0351, 0.9087], ["O", 0.995, 0.1571, 0.9097], ["O", 0.1425, 0.4468, 0.7369], ["Hf", 0.8148, 0.4731, 0.6909], ["Al", 0.4356, 0.646, 0.8843], ["N", 0.7849, 0.6644, 0.7557], ["N", 0.7995, 0.6606, 0.9594], ["Hf", 0.5114, 0.1612, 0.7401], ["O", 0.9735, 0.6928, 0.703], ["O", 0.9987, 0.4944, 0.9585], ["O", 0.908, 0.3537, 0.6934], ["O", 0.2251, 0.9147, 0.8494], ["O", 0.1899, 0.878, 0.788], ["O", 0.1937, 0.43, 0.8062], ["O", 0.9555, 0.6804, 0.876], ["Al", 0.3964, 0.7332, 0.6894], ["O", 0.3803, 0.7394, 0.7969], ["Hf", 0.3867, 0.5375, 0.7951], ["Al", 0.8961, 0.392, 0.8166], ["Al", 0.4074, 0.0286, 0.8434], ["O", 0.5026, 0.4907, 0.962], ["O", 0.2799, 0.7986, 0.692], ["Hf", 0.7614, 0.6837, 0.8633], ["Hf", 0.8453, 0.8377, 0.9403], ["Al", 0.9202, 0.7893, 0.7257], ["O", 0.5058, 0.1215, 0.9103], ["Al", 0.9667, 0.2554, 0.6744], ["N", 0.4029, 0.5825, 0.705], ["O", 0.6055, 0.4375, 0.9108], ["O", 0.9994, 0.5649, 0.6568], ["O", 0.3832, 0.0998, 0.702], ["O", 0.3576, 0.146, 0.762]]}, "definitions": "The barrier for holes is the channel's valence edge less the insulator's, and that for electrons is the insulator's conduction edge less the channel's. By our own rule, the glass's valence edge passes over one filled level for every 20 anions, which in oxides usually puts it 0.2 to 0.7 eV under the highest, and with nitrogen can put it further. Its conduction edge passes over up to as many empty levels that are spread over fewer than ten atoms.", "run_times": ["r²SCAN and HSE06 on the channel's crystal (4 atoms): 11 s on 16 vCPUs (Intel Xeon).", "melt, quench and vibrations of the glass with PET-MAD, 6 runs (118 atoms): 2,426 to 2,753 s each on 4 vCPUs (AMD EPYC).", "r²SCAN relaxation of the glass in the DFT code, 6 runs (118 atoms): 127 to 663 s each on 16 vCPUs (AMD EPYC, Intel Xeon).", "levels of the glass in the DFT code, once with HSE06 and twice with dielectric-dependent PBE0, 6 runs (118 atoms): 351 to 636 s each on 16 vCPUs (AMD EPYC, Intel Xeon).", "melt and quench of the insulator on the channel with PET-MAD, 10 runs (295 atoms): 734 to 1,758 s each on 16 vCPUs (AMD EPYC, Intel Xeon).", "r²SCAN relaxation of the stack in the DFT code, 10 runs (385 atoms): 354 to 720 s each on 16 vCPUs (AMD EPYC, Intel Xeon)."]}